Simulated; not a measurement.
{"formula": "BiCr2SbO8", "space_group": "Cmmm", "property": "magnetic ground state among collinear orders", "method": {"name": "r²SCAN+U (U = 1 eV on Cr)", "program": "dft", "known_error": "On oxides and halides with a U in our tests, it told rightly whether a magnet has a net moment or is an antiferromagnet in 158 of 184, missed measured ordered moments by 0.3 μB on average, and gave an order to 10 of 11 that really have none. Its competing phases and elements may have used one too. Put on one zero, their energies agreed within 0.13 meV per atom in nine of ten, but about one magnetic run in fifty ended in another state."}, "notes": ["The moments are spins alone, and a site's is that within a sphere whose radius is about 0.4 of its atom's shortest bond.", "The values with spin–orbit coupling rest on a further run, with no atom moved and the spins started along c. All the others leave it out.", "In our tests on oxides, the gap in r²SCAN with a U missed measured ones by 0.5 eV on average, and was about as often too wide as too narrow."], "caution": "Some of these results are doubtful; see the notes after them.", "values": {"magnetic_order": "antiferromagnetic", "kind_of_order_is_decided_in_this_method": true, "net_moment_μB_per_formula_unit": 0.0, "site_moments_μB": {"Cr": [2.42, -2.42]}, "with_spin_orbit": {"sizes_of_spin_moments_μB": {"Cr": 2.42}}, "without_it_on_the_same_k_points": {"sizes_of_spin_moments_μB": {"Cr": 2.42}}, "list_of_orders": [{"order": "the ground state's order (spins opposed in all of the Cr–Cr pairs at 3.08 Å, none at 3.25 Å and half at 4.62 Å)", "energy_meV_per_magnetic_atom": -9.4}, {"order": "spins opposed in all of the Cr–Cr pairs at 3.08 Å, none at 3.25 Å and all at 4.62 Å", "energy_meV_per_magnetic_atom": -7.9}, {"order": "spins opposed in none of the Cr–Cr pairs at 3.08 Å, none at 3.25 Å and half at 4.62 Å", "energy_meV_per_magnetic_atom": -6.2}, {"order": "spins opposed in none of the Cr–Cr pairs at 3.08 Å, none at 3.25 Å and all at 4.62 Å", "energy_meV_per_magnetic_atom": -5.5}, {"order": "parallel spins", "energy_meV_per_magnetic_atom": 0}]}, "structure": {"cell": {"a": 6.468, "b": 6.606, "c": 6.329}, "sites": [["Bi", "2a", 0, 0, 0], ["Cr", "4l", 0, 0.5, 0.2571], ["Sb", "2d", 0, 0, 0.5], ["O", "4g", 0.3175, 0, 0], ["O", "4h", 0.305, 0, 0.5], ["O", "8n", 0, 0.1995, 0.2634]], "relaxed_in": "r²SCAN+U (U = 1 eV on Cr)", "starting_structure": "a calculated one from the Alexandria database"}, "ground_state": {"method": "r²SCAN+U", "program": "dft", "energy_above_hull_meV_per_atom": 77}, "notes_on_the_results": {"notes": ["By their coarse meshes of k-points, the list's energies can be several meV off.", "Spins are opposed in all of the Cr–Cr pairs at 3.07 Å and in none at 3.26 Å. The spins form (111) layers 1.9 Å apart, two up and two down.", "This is the lowest state found from 13 collinear starts. The list's distances and energies, per Cr, are from rougher runs with fewer k-points, on the structure relaxed from parallel spins. With the two compared states relaxed and with the full k-points, this state lies 9.8 meV per Cr below parallel spins. The list leaves out further states, from −5.5 up. In the list, the state at 0 is a metal."]}}